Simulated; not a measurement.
{"material": "amorphous B₃₁Si₂₆Al₂₄Ti₁₉ oxide", "family": "silicate glasses and oxynitrides", "design": {"base": "Si", "second": "B", "second_percent": 31, "third": "Al", "third_percent": 24, "fourth": "Ti", "fourth_percent": 19, "nitrogen": 0}, "nominal_atomic_percent": {"Al": 8.81, "B": 11.38, "O": 63.3, "Si": 9.54, "Ti": 6.97}, "method": "One cell of this glass, which learned potentials quenched from the melt and DFT then relaxed. One cell's values scatter about the glass's. Springs kept the hot anions from pairing. So fast a quench leaves more disorder than a real glass has, and the composition may really crystallise or unmix. VASP then calculated the cells in r²SCAN+rVV10 at one k-point, without spin. A cell counts as relaxed if no force is over 0.15 eV/Å. A learned potential proposes how the ions follow a strain or a field, and directions in which it slides are pinned. That can leave one cell's modulus a fifth too high. The moduli are Voigt's averages, an upper bound. Neighbours are counted within 1.32 times the cation's usual distance to its three nearest anions, and their means are over the cations. The mean bond length averages each kind of bond's median. The formation energy is from the elements' crystals and molecules, whose runs had their own cutoff and k-meshes, with no correction. The electrons' responses are plain r²SCAN's. The spectrum is of independent electrons on a finer mesh, with the empty bands raised by HSE06's shift. Tauc's line is fitted where α is 30,000 to 200,000 per cm, and no gap is given where it ends well below the cells' lowest transitions. The index is at 633 nm, from ε∞ in a finite field, with that spectrum's dispersion.", "check_against_measurements": {"summary": "Against measurements on dense films and bulk glasses of oxides and oxynitrides, this method's mean error, and its root-mean-square error in a change, were: density 1% low and 5% (45 cases); Young's modulus 18% low and 21% (29 cases); index 1% high and 3% (34 cases); dielectric constant κ 3% low and 37% (76 cases); Tauc gap 13% low and 23% (31 cases, and 1 with no value). Over amorphous materials of all sorts, they were 1% high and 2% for 50 bond lengths, and 1% high and 13% for 53 coordination numbers. No formation energy or thermal conductivity was compared.", "properties": {"density": {"bar": "met", "least_change_taken_as_resolved": "12%"}, "Young's modulus": {"bar": "missed, with an error in a change of 21% (23% among films), against a bar of 11% and 64% for predicting no change", "least_change_taken_as_resolved": "26%"}, "refractive index": {"bar": "missed, with an error in a change of 4.1% among films, against a bar of 3.5% and 19% for predicting no change", "least_change_taken_as_resolved": "7%"}, "dielectric constant κ": {"bar": "missed, with an error in a change of 37% (45% among films), against a bar of 15% and 90% for predicting no change", "least_change_taken_as_resolved": "57%"}, "Tauc gap": {"bar": "missed, with an error in a change of 23%, against a bar of 9% and 39% for predicting no change", "least_change_taken_as_resolved": "26%"}, "mean bond length": {"bar": "missed, with an error in a change of 2.7% among films, against a bar of 2% and 22% for predicting no change", "least_change_taken_as_resolved": "4%"}, "mean coordination number": {"bar": "missed, with an error in a change of 13% (15% among films), against a bar of 10% and 69% for predicting no change", "least_change_taken_as_resolved": "17%"}}}, "atoms_in_the_cell": {"Al": 9, "B": 11, "O": 62, "Si": 9, "Ti": 7}, "density_g_per_cm3": 2.695, "youngs_modulus_gpa": 79.376, "mean_coordination": 4.028, "mean_bond_length_angstrom": 1.678, "formation_energy_ev_per_atom": -2.935, "static_dielectric_constant": 6.692, "refractive_index": 1.691, "tauc_gap_ev": 4.487, "bulk_modulus_gpa": 55.861, "shear_modulus_gpa": 31.419, "electronic_dielectric_constant": 2.789, "hse06_gap_between_levels_at_gamma_ev": 4.493, "failures": [], "structure_from_the_learned_potential": {"cubic_cell_side_angstrom": 10.604, "positions_angstrom": {"Al": [[0.903, 0.459, 8.2], [3.574, 5.781, 7.696], [9.427, 0.471, 1.123], [8.289, 3.389, 7.937], [2.142, 2.297, 5.936], [9.768, 7.368, 1.019], [0.906, 6.63, 5.989], [3.296, 7.126, 4.846], [7.459, 3.309, 4.871]], "B": [[0.003, 2.335, 10.246], [5.603, 5.576, 5.347], [9.169, 4.465, 0.342], [4.339, 8.031, 9.884], [6.471, 8.968, 3.779], [0.304, 9.183, 10.107], [3.672, 0.749, 7.644], [8.67, 9.602, 4.391], [9.722, 4.482, 6.484], [6.536, 5.418, 7.471], [8.79, 1.22, 3.763]], "O": [[0.357, 7.771, 10.182], [8.273, 0.316, 4.611], [6.793, 4.233, 7.995], [6.707, 4.892, 5.009], [0.216, 7.858, 6.983], [8.594, 2.546, 3.719], [1.62, 3.454, 7.134], [8.725, 3.528, 6.172], [2.186, 3.283, 10.113], [3.76, 7.098, 8.924], [10.234, 3.69, 10.321], [0.935, 2.018, 4.723], [2.24, 1.809, 2.318], [5.337, 5.69, 1.999], [6.257, 2.099, 5.245], [6.498, 9.959, 0.326], [2.093, 9.849, 2.976], [9.764, 0.68, 2.864], [9.885, 9.164, 4.821], [4.11, 4.297, 8.574], [10.357, 10.502, 7.083], [9.884, 9.665, 0.253], [0.337, 1.961, 8.965], [1.46, 7.55, 4.558], [4.782, 6.234, 4.538], [9.816, 4.418, 7.905], [4.446, 9.362, 9.434], [1.219, 9.849, 9.396], [7.98, 1.342, 0.962], [0.378, 7.889, 2.189], [8.152, 2.098, 9.041], [3.694, 2.748, 5.39], [9.514, 5.661, 0.759], [4.617, 0.163, 6.889], [7.436, 6.439, 7.516], [0.112, 1.591, 0.739], [5.604, 7.569, 0.009], [2.352, 0.903, 7.168], [1.856, 5.683, 0.69], [4.232, 0.824, 3.735], [3.041, 4.586, 2.901], [3.917, 0.192, 1.19], [2.624, 6.143, 6.238], [1.793, 5.658, 8.621], [4.11, 3.696, 0.924], [5.81, 8.471, 7.197], [7.826, 8.799, 3.684], [3.12, 7.489, 2.937], [3.653, 8.623, 5.66], [3.937, 1.283, 8.891], [5.676, 8.517, 2.752], [7.913, 3.898, 0.326], [5.304, 3.219, 3.236], [5.955, 9.578, 4.871], [5.814, 2.13, 10.317], [10.4, 5.297, 5.71], [0.543, 3.775, 2.384], [8.354, 8.817, 6.726], [8.1, 7.891, 1.055], [7.63, 8.434, 9.146], [3.37, 7.899, 0.424], [5.295, 5.669, 6.784]], "Si": [[4.966, 9.356, 6.128], [1.625, 8.259, 3.087], [9.944, 9.092, 6.468], [3.142, 0.456, 2.589], [4.556, 4.331, 2.369], [7.442, 2.367, 10.477], [4.867, 2.172, 4.461], [7.038, 8.45, 0.034], [7.296, 8.056, 7.629]], "Ti": [[4.673, 7.354, 1.855], [5.012, 0.19, 10.365], [2.077, 4.021, 1.431], [1.002, 3.975, 8.652], [4.053, 3.063, 9.749], [0.538, 2.101, 3.007], [2.048, 6.884, 10.043]]}}, "structure_relaxed_by_dft": {"cubic_cell_side_angstrom": 10.616, "positions_angstrom": {"Al": [[0.91, 0.452, 8.204], [3.573, 5.795, 7.711], [9.453, 0.473, 1.135], [8.297, 3.386, 7.959], [2.144, 2.306, 5.952], [9.779, 7.364, 1.02], [0.916, 6.622, 5.987], [3.302, 7.127, 4.85], [7.469, 3.312, 4.892]], "B": [[0.008, 2.329, 10.245], [5.604, 5.575, 5.362], [9.19, 4.462, 0.345], [4.338, 8.051, 9.892], [6.476, 8.994, 3.767], [0.302, 9.194, 10.118], [3.681, 0.753, 7.646], [8.688, 9.619, 4.387], [9.734, 4.48, 6.496], [6.535, 5.423, 7.496], [8.798, 1.233, 3.774]], "O": [[0.35, 7.774, 10.195], [8.29, 0.321, 4.618], [6.804, 4.235, 8.02], [6.712, 4.885, 5.039], [0.241, 7.861, 6.977], [8.595, 2.56, 3.729], [1.63, 3.467, 7.148], [8.731, 3.521, 6.192], [2.188, 3.288, 10.124], [3.759, 7.107, 8.936], [10.251, 3.686, 10.32], [0.928, 2.047, 4.744], [2.227, 1.808, 2.326], [5.319, 5.701, 1.987], [6.266, 2.096, 5.246], [6.496, 9.973, 0.328], [2.099, 9.856, 2.989], [9.783, 0.699, 2.874], [9.905, 9.177, 4.818], [4.105, 4.318, 8.603], [10.373, 10.504, 7.09], [9.9, 9.685, 0.255], [0.349, 1.955, 8.966], [1.467, 7.533, 4.551], [4.784, 6.231, 4.546], [9.828, 4.416, 7.919], [4.444, 9.384, 9.438], [1.225, 9.851, 9.398], [7.994, 1.327, 0.973], [0.379, 7.897, 2.186], [8.163, 2.09, 9.059], [3.698, 2.744, 5.405], [9.531, 5.661, 0.758], [4.618, 0.165, 6.882], [7.429, 6.45, 7.544], [0.119, 1.592, 0.732], [5.606, 7.584, 0.003], [2.355, 0.91, 7.174], [1.874, 5.691, 0.687], [4.227, 0.826, 3.744], [3.029, 4.587, 2.9], [3.91, 0.197, 1.192], [2.632, 6.143, 6.243], [1.791, 5.671, 8.634], [4.104, 3.687, 0.93], [5.823, 8.487, 7.19], [7.835, 8.825, 3.675], [3.129, 7.498, 2.931], [3.66, 8.628, 5.654], [3.95, 1.295, 8.892], [5.682, 8.544, 2.734], [7.934, 3.883, 0.34], [5.292, 3.224, 3.243], [5.958, 9.595, 4.863], [5.822, 2.124, 10.335], [10.419, 5.29, 5.719], [0.533, 3.781, 2.371], [8.381, 8.802, 6.722], [8.111, 7.893, 1.04], [7.631, 8.47, 9.149], [3.366, 7.916, 0.425], [5.293, 5.671, 6.802]], "Si": [[4.973, 9.369, 6.124], [1.627, 8.262, 3.087], [9.967, 9.093, 6.465], [3.138, 0.457, 2.595], [4.551, 4.337, 2.372], [7.45, 2.352, 10.499], [4.87, 2.173, 4.469], [7.044, 8.462, 0.028], [7.306, 8.07, 7.633]], "Ti": [[4.676, 7.373, 1.848], [5.012, 0.195, 10.382], [2.075, 4.019, 1.425], [1.005, 3.99, 8.667], [4.051, 3.067, 9.761], [0.534, 2.121, 3.026], [2.05, 6.9, 10.055]]}}, "run_times": ["melt and quench on the learned potential PET-MAD-S 1.6 (with VASP's single points, to correct its pressure), 6 runs (98 to 101 atoms): 7,156 to 10,309 s each on 4 vCPUs (AMD EPYC).", "r²SCAN+rVV10 relaxation in VASP, 6 runs (98 to 101 atoms): 314 to 745 s each on 16 vCPUs (AMD EPYC, Intel Xeon).", "r²SCAN response to a field in VASP, 4 runs (98 to 101 atoms): 777 to 1,940 s each on 16 vCPUs (AMD EPYC, Intel Xeon).", "r²SCAN response to a field in VASP (again, by damped steps, as the Born charges had missed their sum rule), 2 runs (101 atoms): 2,060 to 3,697 s each on 16 vCPUs (AMD EPYC).", "r²SCAN+rVV10 force constants in VASP, 4 runs (98 to 101 atoms): 581 to 1,101 s each on 16 vCPUs (AMD EPYC, Intel Xeon).", "r²SCAN+rVV10 elastic constants in VASP, 6 runs (98 to 101 atoms): 704 to 1,762 s each on 16 vCPUs (AMD EPYC, Intel Xeon).", "HSE06 levels in VASP, 4 runs (98 to 101 atoms): 154 to 353 s each on 16 vCPUs (AMD EPYC, Intel Xeon).", "r²SCAN optical spectrum in VASP, 4 runs (98 to 101 atoms): 406 to 895 s each on 16 vCPUs (AMD EPYC, Intel Xeon)."]}